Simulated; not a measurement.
{"formula": "SrAg2AuIn", "space_group": "Imm2", "property": "electric field gradients and quadrupole couplings", "method": {"name": "r²SCAN", "program": "dft", "known_error": "These runs use's own PAW data, which differ from the ground state's."}, "notes": ["The gradients are for atoms at rest. Vzz is the tensor's principal value of largest size. A coupling is the size of eQVzz/h, for the isotope's tabulated quadrupole moment Q (Stone, IAEA, INDC(NDS)-0833, 2021). A site's number counts its element's sites in the structure's order.", "Spin–orbit coupling is left out, which can move the gradients at and beside Au and In. In our tests it moved some heavy elements' by next to nothing, and Bi's in Bi₂Se₃ by over half."], "caution": "Some of these results are doubtful; see the notes after them.", "structure": {"cell": {"a": 4.251, "b": 4.406, "c": 12.758}, "sites": [["Sr", "2a", 0, 0, 0], ["Ag", "2a", 0, 0, 0.3845], ["Ag", "2b", 0, 0.5, 0.7406], ["Au", "2a", 0, 0, 0.598], ["In", "2b", 0, 0.5, 0.245]], "relaxed_in": "r²SCAN", "starting_structure": "a calculated one from the Alexandria database"}, "values": {"sites": {"Sr": {"Vzz_1e21_V_per_m2": 3.84, "asymmetry": 0.28, "isotope": "87Sr", "quadrupole_coupling_size_MHz": 28.3, "highest_NQR_line_MHz": 4.69}, "Ag1": {"Vzz_1e21_V_per_m2": -8.58, "asymmetry": 0.51}, "Ag2": {"Vzz_1e21_V_per_m2": -1.61, "asymmetry": 0.43}, "Au": {"Vzz_1e21_V_per_m2": -19.5, "asymmetry": 0.45, "Vzz_axis": "along c (towards a neighbouring Ag)", "isotope": "197Au", "quadrupole_coupling_size_MHz": 258, "highest_NQR_line_MHz": 133}, "In": {"Vzz_1e21_V_per_m2": -6.65, "asymmetry": 0.26, "isotope": "115In", "quadrupole_coupling_size_MHz": 124, "highest_NQR_line_MHz": 20.6}}}, "ground_state": {"method": "r²SCAN", "program": "dft", "energy_above_hull_meV_per_atom": 48, "magnetic_order": "none"}, "notes_on_the_results": {"notes": ["By Löwdin's projections in the DFT code, Au's d orbitals hold 9.70 electrons, and dxy + dx²−y² − (dxz + dyz)/2 − dz² is +0.01, with z along the axis of Vzz. These counts move charge from anions to cations, so they compare only between sites with like neighbours, and to about 0.03 electron. A positive imbalance makes Vzz more positive, but uneven p orbitals, which aren't counted, often outweigh it.", "The gradient at Au is less sure than the known error says. Those of linear gold(I) were 11 to 38% too small, and those of square-planar gold(III) up to 1.9 mm/s off, most of all where the measured one is near zero.", "At Sr, Ag1, Ag2 and In, a coarser mesh of k-points may change the gradient by up to a quarter, or by 0.04 × 10²¹ V/m² where it is small."]}, "run_times": {"this_property": ["r²SCAN single point with electric field gradients (5 atoms, 3,840 k-points): 98 s on 4 vCPUs (Intel Xeon).", "r²SCAN single point with electric field gradients on a coarser k-mesh as a check (5 atoms, 1,536 k-points): 54 s on 4 vCPUs (Intel Xeon).", "r²SCAN single point (5 atoms, 768 k-points): 34 s on 4 vCPUs (AMD EPYC).", "Together these used 12 vCPU-minutes."]}}